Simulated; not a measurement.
{"formula": "BaSr2F6", "space_group": "I4/mmm", "property": "electric field gradients and quadrupole couplings", "method": {"name": "r²SCAN", "program": "dft", "known_error": "In our tests on 74 crystals, 83 quadrupole couplings of various elements lay typically 10% from the measured ones, and within 25% four times in five, though small ones can be far off."}, "notes": ["The gradients are for atoms at rest. Vzz is the tensor's principal value of largest size. A coupling is the size of eQVzz/h, for the isotope's tabulated quadrupole moment Q (Stone, IAEA, INDC(NDS)-0833, 2021). A site's number counts its element's sites in the structure's order.", "The remaining notes are on the crystal's structure and ground state.", "The gap of a halide in r²SCAN is typically 25 to 35% too narrow, by our tests."], "structure": {"cell": {"a": 4.177, "c": 17.895}, "sites": [["Ba", "2a", 0, 0, 0], ["Sr", "4e", 0, 0, 0.3295], ["F", "4d", 0, 0.5, 0.25], ["F", "8g", 0, 0.5, 0.0904]], "relaxed_in": "r²SCAN", "starting_structure": "a calculated one from the Alexandria database"}, "values": {"sites": {"Ba": {"Vzz_1e21_V_per_m2": -7.65, "asymmetry": 0.0, "Vzz_axis": "along c", "isotope": "137Ba", "quadrupole_coupling_size_MHz": 43.6, "highest_NQR_line_MHz": 21.8}, "Sr": {"Vzz_1e21_V_per_m2": 1.31, "asymmetry": 0.0, "isotope": "87Sr", "quadrupole_coupling_size_MHz": 9.67, "highest_NQR_line_MHz": 1.61}, "F1": {"Vzz_1e21_V_per_m2": -0.63, "asymmetry": 0.0}, "F2": {"Vzz_1e21_V_per_m2": -0.97, "asymmetry": 0.48}}}, "ground_state": {"method": "r²SCAN", "program": "dft", "energy_above_hull_meV_per_atom": 14, "magnetic_order": "none"}, "run_times": {"this_property": ["r²SCAN single point with electric field gradients (9 atoms, 243 k-points): 5 s on 4 vCPUs (AMD EPYC)."]}}